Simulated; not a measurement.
{"formula": "Ni4Sn", "space_group": "Imma", "property": "Mössbauer parameters", "of": {"nucleus": "119Sn"}, "method": {"name": "r²SCAN", "program": "dft", "known_error": "In our tests its isomer shifts missed 27 measured ones by 0.12 mm/s on average, and its splittings were typically a quarter off, and too large for tin(II)."}, "notes": ["The parameters are for atoms at rest. Velocities are for the γ ray of 23.87 keV. The splitting has the sign of eQVzz, for the excited level's tabulated quadrupole moment Q of −132 mb (Stone, IAEA, INDC(NDS)-0833, 2021).", "The hyperfine field rests on the calculated magnetic order, leaves out its orbital and dipolar parts, and isn't given as a value. At Sb in Pd₂MnSb it was 15% too large (Phys. Rev. C 13, OSTI 7362589).", "The isomer shift is against CaSnO₃ or SnO₂, from the density at the nucleus by a straight line that is fitted to the measured shifts of 27 sites. How well it ranks similar crystals hasn't been tested.", "Spin–orbit coupling is left out, which can move the gradients at and beside Sn. In our tests it moved some heavy elements' by next to nothing, and Bi's in Bi₂Se₃ by over half.", "The gradients are those of the magnetic state, whose order, uneven filling of the orbitals or slight distortion can give a site a gradient or an asymmetry that the structure's symmetry forbids.", "Where the asymmetry is near 1, the signs and Vzz's axis say little."], "caution": "The crystal's structure or ground state is in some doubt; see the notes after the results.", "values": {"sites": {"Sn": {"isomer_shift_mm_per_s": 1.31, "quadrupole_splitting_mm_per_s": -0.44, "Vzz_1e21_V_per_m2": 4.71, "asymmetry": 0.91, "Vzz_axis": "along c (towards a neighbouring Ni)", "contact_hyperfine_field_T": null}}}, "structure": {"cell": {"a": 3.919, "b": 5.137, "c": 12.207}, "sites": [["Ni", "4a", 0, 0, 0], ["Ni", "4e", 0, 0.25, 0.3909], ["Ni", "8h", 0, 0.0206, 0.1976], ["Sn", "4e", 0, 0.25, 0.6079]], "relaxed_in": "r²SCAN", "starting_structure": "a calculated one from the Alexandria database"}, "ground_state": {"method": "r²SCAN", "program": "dft", "energy_above_hull_meV_per_atom": 73, "magnetic_order": "ferromagnetic"}, "notes_on_the_results": {"notes": ["At Sn the calculation gives a contact hyperfine field of +5.9 T, counted as positive along the crystal's net spin moment.", "By Löwdin's projections, Sn's valence shell holds 1.46 s and 3.15 p electrons, of which the p orbital along the axis of Vzz holds 1.03 electrons, and the two across it 1.06 each on average. These counts move charge from anions to cations, so they compare only between sites with like neighbours, and to about 0.03 electron. In our tests an imbalance of under 0.2 electron followed the gradient poorly. In a few test crystals an s electron was worth about +3.6 mm/s of shift, and a p electron −0.4.", "The remaining notes are on the crystal's structure and ground state.", "DFT often gives a metal weak moments that the real one lacks, so this one's may not be real."]}, "run_times": {"this_property": ["r²SCAN single point with electric field gradients, 2 runs (10 atoms, spin-polarised): 70 s (1,536 k-points) and 1.8 min (3,087 k-points) on 16 vCPUs (AMD EPYC).", "r²SCAN single point (10 atoms, 800 k-points, spin-polarised): 54 s on 16 vCPUs (AMD EPYC).", "Together these used 62 vCPU-minutes."]}}